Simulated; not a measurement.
{"formula": "Sr2PdAuP2", "space_group": "P-6m2", "property": "Mössbauer parameters", "of": {"nucleus": "197Au"}, "method": {"name": "r²SCAN", "program": "dft", "known_error": "Those of linear gold(I) were 11 to 38% too small, and those of square-planar gold(III) up to 1.9 mm/s off, most of all where the measured one is near zero."}, "notes": ["Spin–orbit coupling is left out, which can move the gradients at and beside Au. In our tests it moved some heavy elements' by next to nothing, and Bi's in Bi₂Se₃ by over half.", "The line was fitted to shifts from −1.47 to +2.45 mm/s, so one outside that range may be further off."], "structure": {"cell": {"a": 4.228, "c": 8.753}, "sites": [["Sr", "2g", 0, 0, 0.2416], ["Pd", "1c", "1/3", "2/3", 0], ["Au", "1f", "2/3", "1/3", 0.5], ["P", "1d", "1/3", "2/3", 0.5], ["P", "1e", "2/3", "1/3", 0]], "relaxed_in": "r²SCAN", "starting_structure": "a calculated one from the Open Quantum Materials Database"}, "values": {"sites": {"Au": {"isomer_shift_mm_per_s": null, "quadrupole_splitting_mm_per_s": 5.12, "Vzz_1e21_V_per_m2": 48.3, "asymmetry": 0, "Vzz_axis": "along c"}}}, "ground_state": {"method": "r²SCAN", "program": "dft", "energy_above_hull_meV_per_atom": 0, "magnetic_order": "none"}, "notes_on_the_results": {"notes": ["The parameters are for atoms at rest. Velocities are for the γ ray of 77.3 keV. The splitting has the sign of eQVzz, for the ground level's tabulated quadrupole moment Q of +547 mb (Stone, IAEA, INDC(NDS)-0833, 2021).", "At Au the isomer shift comes out as +3.70 mm/s.", "By Löwdin's projections in the DFT code, Au's d orbitals hold 9.58 electrons, and dxy + dx²−y² − (dxz + dyz)/2 − dz² is −0.07, with z along the axis of Vzz. These counts move charge from anions to cations, so they compare only between sites with like neighbours, and to about 0.03 electron. A positive imbalance makes Vzz more positive, but uneven p orbitals, which aren't counted, often outweigh it.", "The isomer shift is against a source in Pt, from the density at the nucleus by a straight line that is fitted to the measured shifts of 12 sites. It misses those by nearly a fifth of their range, so the shift isn't given as a value."]}, "run_times": {"this_property": ["r²SCAN single point with electric field gradients (6 atoms, 3,610 k-points): 2.7 min on 4 vCPUs (Intel Xeon).", "r²SCAN single point with electric field gradients on a coarser k-mesh as a check (6 atoms, 1,800 k-points): 62 s on 4 vCPUs (Intel Xeon).", "r²SCAN single point (6 atoms, 864 k-points): 18 s on 4 vCPUs (AMD EPYC).", "Together these used 16 vCPU-minutes."]}}